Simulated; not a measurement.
{"material": "amorphous SiO₂/largely crystalline HfO₂ with an oxide layer of 75% P and 25% Po", "family": "dipole layers between amorphous silica and largely crystalline hafnia", "design": {"dopant": "P", "codopant": "Po", "share": 25}, "added_cations_1e14_per_cm2": {"P": 5.44, "Po": 1.81}, "method": "Learned potentials made this structure. NEP89 quenched the two films, and PET-MAD relaxed them, and then, with every mass set to 25 u, melted the middle of the stack at 5000 K, held it at 3200 K for 4.5 ps, cooled it to 1400 K in 9 ps and then to 100 K, and relaxed it. r²SCAN at 500 eV (PAW, Γ point, dipole correction) then relaxed it for up to 12 steps, towards 0.12 eV/Å. Atoms tagged 0 stayed where the potentials put them, and those tagged 2 moved as one body. The undoped stacks' and crystalline oxides' values were calculated beforehand in the DFT code, with the same PAW files. A threshold shift is the vacuum step of a blank, which is the same stack with a layer of HfO₂, less this stack's. In trials with P alone, no chain of bonds joined the silica to the hafnia in 3 of 16 cells. The shift of such a cell is that of two separate faces with the oxide between them, and not of a bonded gate stack.", "check_against_measurements": "This method missed its check: for six elements, differences between mean shifts were 0.32 V off, where 0.25 was allowed and predicting no change gives 0.44. That supports a large change's direction, and not its size. The other quantities are unchecked. No measured shift was compared for P. No measured shift was compared for Po.", "limits": "There is no silicon channel, gate metal or fixed charge, and the layer was put at the interface by hand. The potentials have no explicit long-range electrostatics. PET-MAD's energies favour large dipoles more than r²SCAN's do, so it probably exaggerates differences between layers. The slab's free faces can set its gap. The melt's height is fixed by an assumed volume for each oxide, which the added thickness mostly repeats.", "note": "This is one small glass. Its step scatters from glass to glass by 0.6 to 1.2 V, depending on the layer, so only the mean of many is a prediction. A state's shares are as the DFT code divides it among the atoms, and another division would give other shares.", "zero_of_the_shifts": "The blank only adds HfO₂ to HfO₂, which should shift nothing, yet its vacuum step lies 0.26 ± 0.05 V from that of the stack with no layer, for an unknown cause. So the zero of these shifts is unsure by about that much, and those from the blank were mostly more negative than the measured ones.", "threshold_shift_of_all_cells_V": {"mean": -1.216, "standard_error": 0.086, "cells": 121, "mean_from_the_stack_with_no_layer": -0.967}, "r2SCAN": {"vacuum_step_hafnia_less_silica_eV": 0.404, "slab_gap_eV": 1.876, "highest_filled_state_shares": {"Si": 0.0, "O": 0.94, "Hf": 0.06, "P": 0.0, "Po": 0.0}, "lowest_empty_state_shares": {"Si": 0.03, "O": 0.45, "Hf": 0.0, "P": 0.01, "Po": 0.51}, "threshold_shift_V": -2.379, "largest_force_left_eV_per_angstrom": 0.108, "dopants": {"P": {"effective_coordination_number": 3.85, "oxygen_bond_angstrom": 1.534, "share_of_its_oxygens_on_Si": 0.23, "share_of_its_oxygens_on_Hf": 0.5}, "Po": {"effective_coordination_number": 3.48, "oxygen_bond_angstrom": 2.085, "share_of_its_oxygens_on_Si": 0.5, "share_of_its_oxygens_on_Hf": 0.0}}, "Si_O_Si_bridges": 42, "oxygens_on_one_Si": 12, "O_O_bonds": 0}, "structure_from_the_learned_potentials": {"cell_angstrom": [10.5, 10.5, 30.0], "elements": "Si Si O O O Si O Si Si O O Si O O Si O O O O O O Si O O Si Si Si Si O O O Si O O O O Si O Si O O O O O Si O O O Si O O Si O Si O O Si O O O Si O Si O O O O O Si O Si O O O O Hf O Hf O Hf O O Hf O Hf Hf O O Hf O O O Hf O Hf O Hf O O O Hf O Hf O Hf Hf O Hf O O O O O O O O O O O O Hf O O O O Hf Hf O O Hf O O O Hf Hf Hf O Hf O O Hf O O O O O P O O O O O O P O O O O O P Po O O Po O P O P O O P", "tags": "011011000100011110110110101111011001110111111100100100111010000011000100212111112222122221121212211111221112212111212121221212121222212221112211111111111111111111111111111", "positions_angstrom": [[5.265, 9.789, 6.185], [7.517, 5.807, 9.22], [1.063, 5.302, 13.713], [4.364, 3.748, 6.59], [8.563, 5.242, 10.317], [1.188, 4.198, 12.542], [2.082, 4.79, 7.241], [4.171, 7.804, 8.199], [0.012, 1.104, 6.912], [2.593, 9.108, 11.652], [4.382, 6.175, 7.918], [0.307, 8.926, 5.921], [2.952, 1.602, 7.395], [9.579, 2.73, 10.599], [9.346, 8.003, 11.501], [9.733, 6.701, 15.075], [5.288, 8.508, 17.006], [5.263, 8.869, 7.563], [8.511, 5.978, 17.287], [8.91, 0.989, 12.357], [6.665, 4.502, 8.711], [3.655, 7.948, 11.273], [1.785, 2.926, 9.135], [0.81, 10.486, 6.024], [10.222, 1.822, 11.815], [8.231, 9.89, 6.158], [0.152, 6.624, 13.766], [6.502, 8.126, 11.056], [2.769, 3.941, 12.263], [3.562, 0.969, 12.291], [0.596, 0.721, 8.41], [7.293, 5.032, 17.822], [1.116, 2.641, 16.829], [3.448, 6.298, 5.549], [4.139, 8.991, 5.259], [6.648, 9.605, 10.346], [2.42, 0.225, 11.384], [6.166, 10.423, 13.08], [2.056, 1.378, 8.728], [0.925, 0.868, 11.28], [9.393, 8.122, 9.852], [9.931, 6.743, 12.321], [6.546, 6.91, 9.958], [0.409, 2.829, 12.888], [9.872, 4.297, 10.232], [5.821, 2.596, 13.259], [1.498, 8.148, 5.13], [10.365, 4.466, 8.717], [9.942, 6.223, 16.618], [6.758, 9.815, 5.499], [2.825, 8.132, 7.34], [5.566, 3.644, 9.521], [8.307, 6.558, 8.01], [2.994, 7.885, 5.732], [3.934, 8.128, 9.711], [2.892, 0.533, 9.832], [3.794, 4.943, 11.532], [8.932, 0.849, 6.549], [7.804, 8.052, 11.996], [9.318, 9.075, 5.231], [3.603, 5.219, 6.81], [0.397, 2.699, 6.802], [4.455, 2.186, 7.197], [5.073, 0.924, 6.36], [4.233, 4.418, 10.046], [0.584, 4.781, 11.164], [5.297, 2.321, 8.596], [10.45, 8.149, 7.339], [1.056, 3.74, 7.91], [3.149, 6.43, 11.546], [9.045, 8.014, 8.168], [8.076, 9.159, 7.59], [2.109, 5.587, 24.811], [3.674, 9.176, 19.293], [9.105, 5.587, 24.807], [9.255, 8.341, 18.957], [6.396, 6.197, 18.561], [3.832, 5.446, 20.583], [1.315, 0.023, 13.72], [7.513, 0.205, 20.507], [9.098, 2.778, 24.867], [2.104, 0.336, 24.817], [0.356, 1.628, 24.445], [0.36, 0.375, 22.861], [9.204, 2.933, 19.733], [9.112, 9.466, 23.347], [9.11, 0.338, 24.818], [0.355, 3.101, 23.058], [3.857, 6.877, 24.443], [0.259, 1.684, 19.267], [5.585, 4.469, 21.192], [5.606, 8.027, 24.87], [7.18, 5.673, 20.717], [5.602, 0.336, 24.803], [2.108, 7.967, 18.657], [7.365, 0.37, 22.861], [2.108, 4.214, 23.339], [9.067, 4.392, 21.281], [2.087, 4.614, 21.342], [2.068, 9.719, 21.299], [7.792, 1.974, 16.827], [5.679, 9.997, 21.179], [9.102, 4.212, 23.341], [7.343, 5.623, 22.861], [0.325, 5.587, 20.77], [3.774, 0.146, 20.676], [9.296, 3.196, 17.664], [5.6, 4.216, 23.343], [2.109, 2.779, 24.868], [0.276, 7.134, 17.686], [2.107, 8.029, 24.869], [0.525, 9.343, 19.122], [3.761, 6.752, 18.963], [2.476, 1.564, 20.257], [7.361, 8.347, 23.058], [9.049, 1.497, 21.119], [5.602, 5.585, 24.822], [9.181, 9.525, 20.922], [3.845, 0.368, 22.856], [1.559, 7.005, 20.278], [5.608, 9.458, 23.34], [5.6, 2.777, 24.868], [9.045, 6.756, 20.161], [3.858, 8.343, 23.05], [5.681, 7.058, 20.847], [3.852, 1.627, 24.437], [1.988, 2.889, 18.788], [3.854, 3.091, 23.042], [7.751, 1.487, 18.869], [7.356, 6.876, 24.445], [0.36, 8.347, 23.048], [0.361, 5.624, 22.856], [7.35, 3.097, 23.048], [0.41, 0.301, 20.656], [0.36, 6.88, 24.439], [2.109, 9.465, 23.342], [3.861, 5.62, 22.859], [5.433, 7.988, 19.082], [7.325, 9.058, 19.212], [2.792, 8.281, 16.64], [7.352, 1.63, 24.439], [9.112, 8.027, 24.87], [4.269, 9.307, 14.809], [7.672, 4.3, 19.252], [4.964, 0.925, 18.998], [8.787, 8.721, 16.9], [6.309, 3.836, 12.487], [3.51, 2.316, 17.461], [3.746, 0.021, 16.902], [0.417, 4.212, 19.346], [9.688, 9.54, 14.718], [7.642, 0.178, 15.626], [5.727, 1.459, 16.632], [4.55, 1.252, 17.575], [6.886, 3.865, 16.817], [3.422, 4.139, 19.246], [7.628, 4.328, 12.836], [6.286, 3.227, 10.948], [9.376, 2.778, 15.389], [8.937, 9.998, 16.086], [4.602, 0.834, 14.05], [1.041, 8.019, 13.923], [5.137, 8.062, 11.929], [7.044, 0.81, 11.467], [5.178, 4.93, 12.427], [0.363, 9.408, 13.685], [10.154, 9.23, 12.272], [4.056, 9.063, 16.331], [0.208, 4.802, 16.371], [9.622, 0.571, 16.892], [10.307, 3.29, 16.472]]}, "structure_after_r2SCAN": {"cell_angstrom": [10.5, 10.5, 30.0], "elements": "Si Si O O O Si O Si Si O O Si O O Si O O O O O O Si O O Si Si Si Si O O O Si O O O O Si O Si O O O O O Si O O O Si O O Si O Si O O Si O O O Si O Si O O O O O Si O Si O O O O Hf O Hf O Hf O O Hf O Hf Hf O O Hf O O O Hf O Hf O Hf O O O Hf O Hf O Hf Hf O Hf O O O O O O O O O O O O Hf O O O O Hf Hf O O Hf O O O Hf Hf Hf O Hf O O Hf O O O O O P O O O O O O P O O O O O P Po O O Po O P O P O O P", "tags": "011011000100011110110110101111011001110111111100100100111010000011000100212111112222122221121212211111221112212111212121221212121222212221112211111111111111111111111111111", "positions_angstrom": [[5.265, 9.789, 6.185], [7.521, 5.803, 9.223], [1.116, 5.189, 13.633], [4.364, 3.748, 6.59], [8.559, 5.202, 10.307], [1.184, 4.05, 12.503], [2.082, 4.79, 7.241], [4.171, 7.804, 8.199], [0.012, 1.104, 6.912], [2.51, 8.973, 11.582], [4.382, 6.175, 7.918], [0.307, 8.926, 5.921], [2.952, 1.602, 7.395], [9.537, 2.658, 10.564], [9.334, 7.942, 11.483], [9.653, 6.404, 14.921], [4.986, 8.125, 16.761], [5.263, 8.869, 7.563], [8.234, 5.457, 16.939], [8.81, 0.884, 12.298], [6.665, 4.502, 8.711], [3.627, 7.84, 11.269], [1.794, 2.924, 9.129], [0.81, 10.486, 6.024], [10.13, 1.713, 11.787], [8.231, 9.89, 6.158], [0.142, 6.466, 13.68], [6.478, 8.092, 11.085], [2.755, 3.774, 12.197], [3.5, 0.776, 12.258], [0.596, 0.721, 8.41], [7.004, 4.566, 17.542], [0.843, 2.146, 16.595], [3.448, 6.298, 5.549], [4.139, 8.991, 5.259], [6.585, 9.6, 10.471], [2.344, 0.1, 11.338], [5.984, 10.269, 13.209], [2.056, 1.378, 8.728], [0.847, 0.75, 11.279], [9.377, 8.114, 9.833], [9.956, 6.652, 12.221], [6.545, 6.896, 9.953], [0.356, 2.712, 12.854], [9.846, 4.227, 10.22], [5.894, 2.42, 13.156], [1.498, 8.148, 5.13], [10.365, 4.466, 8.717], [9.71, 5.703, 16.389], [6.758, 9.815, 5.499], [2.825, 8.132, 7.34], [5.607, 3.62, 9.533], [8.307, 6.558, 8.01], [2.994, 7.885, 5.732], [3.936, 8.08, 9.714], [2.841, 0.473, 9.806], [3.786, 4.824, 11.548], [8.932, 0.849, 6.549], [7.8, 7.964, 11.995], [9.318, 9.075, 5.231], [3.603, 5.219, 6.81], [0.397, 2.699, 6.802], [4.455, 2.186, 7.197], [5.073, 0.924, 6.36], [4.261, 4.357, 10.056], [0.578, 4.66, 11.142], [5.297, 2.321, 8.596], [10.45, 8.149, 7.339], [1.056, 3.74, 7.91], [3.141, 6.31, 11.531], [9.045, 8.014, 8.168], [8.076, 9.159, 7.59], [1.786, 5.044, 24.533], [3.37, 8.691, 19.032], [8.782, 5.044, 24.53], [8.949, 7.84, 18.759], [6.146, 5.767, 18.259], [3.458, 5.002, 20.316], [1.302, -0.148, 13.773], [7.186, -0.284, 20.261], [8.775, 2.235, 24.589], [1.78, -0.206, 24.539], [0.033, 1.086, 24.167], [0.037, -0.168, 22.584], [8.901, 2.44, 19.485], [8.788, 8.923, 23.07], [8.786, -0.205, 24.541], [0.032, 2.558, 22.781], [3.534, 6.334, 24.166], [-0.006, 1.229, 19.089], [5.252, 3.971, 20.895], [5.283, 7.484, 24.593], [6.841, 5.143, 20.461], [5.279, -0.207, 24.526], [1.841, 7.421, 18.452], [7.041, -0.173, 22.583], [1.784, 3.671, 23.062], [8.776, 3.877, 21.001], [1.75, 3.99, 21.047], [1.756, 9.222, 21.017], [7.501, 1.486, 16.63], [5.366, 9.435, 20.875], [8.779, 3.669, 23.064], [7.02, 5.08, 22.584], [0.042, 5.076, 20.506], [3.461, -0.352, 20.434], [9.011, 2.716, 17.399], [5.277, 3.674, 23.066], [1.786, 2.236, 24.59], [0.044, 6.512, 17.532], [1.784, 7.486, 24.592], [0.242, 8.783, 18.914], [3.526, 6.286, 18.63], [2.264, 1.102, 19.958], [7.038, 7.804, 22.781], [8.714, 0.989, 20.859], [5.279, 5.042, 24.544], [8.862, 9.02, 20.65], [3.522, -0.175, 22.578], [1.476, 6.398, 20.112], [5.284, 8.915, 23.062], [5.276, 2.234, 24.59], [8.779, 6.249, 19.916], [3.535, 7.8, 22.773], [5.376, 6.559, 20.583], [3.529, 1.084, 24.16], [1.692, 2.452, 18.571], [3.531, 2.548, 22.765], [7.4, 1.052, 18.636], [7.033, 6.333, 24.168], [0.037, 7.804, 22.771], [0.038, 5.081, 22.579], [7.026, 2.554, 22.771], [0.088, -0.223, 20.412], [0.036, 6.338, 24.162], [1.785, 8.922, 23.064], [3.538, 5.077, 22.582], [5.155, 7.534, 18.864], [7.043, 8.596, 18.93], [2.48, 7.838, 16.394], [7.029, 1.088, 24.162], [8.789, 7.484, 24.593], [3.948, 8.984, 14.607], [7.384, 3.832, 18.964], [4.709, 0.433, 18.756], [8.609, 8.203, 16.671], [6.335, 3.752, 12.505], [3.289, 1.919, 17.232], [3.378, -0.392, 16.7], [0.091, 3.76, 19.036], [9.644, 9.301, 14.673], [7.446, -0.326, 15.462], [5.421, 0.909, 16.365], [4.252, 0.8, 17.371], [6.583, 3.369, 16.555], [3.086, 3.765, 18.916], [7.614, 4.316, 12.893], [6.374, 3.213, 10.929], [9.127, 2.148, 15.145], [8.734, 9.548, 15.993], [4.326, 0.482, 14.12], [1.019, 7.852, 13.888], [5.101, 7.947, 11.937], [6.846, 0.784, 11.682], [5.142, 4.774, 12.477], [0.342, 9.243, 13.687], [10.156, 9.142, 12.26], [3.725, 8.648, 16.144], [-0.13, 4.261, 15.982], [9.31, 0.088, 16.909], [10.022, 2.753, 16.212]]}, "run_times": ["melt and quench of 2 cells with the learned potential PET-MAD, 64 runs (171 atoms): 2,550 to 6,141 s each on 4 vCPUs (AMD EPYC, Intel Xeon).", "r²SCAN relaxation, 126 runs (171 atoms): 370 to 3,231 s each on 16 vCPUs (AMD EPYC, Intel Xeon).", "HSE06 single point, 4 runs (171 atoms): 713 to 1,000 s each on 16 vCPUs (AMD EPYC)."]}